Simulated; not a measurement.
{"formula": "Rb7DyFe6O2(PO4)8", "space_group": "P-1", "property": "Bader charges", "method": {"name": "r²SCAN+U (U = 2.5 eV on Fe), with Bader's analysis of the density", "program": "our DFT code", "known_error": "In our tests on ten compounds of lanthanides with 4f in the core, our DFT code's charge on the lanthanide was 0.03 to 0.08 e higher than VASP's, and no other element's differed by more."}, "notes": ["Sites are numbered by element in the order of the structure's list, and are given only where an element's atoms differ by 0.05 e or more.", "A Bader charge is not an oxidation state: in a salt it's usually smaller, and in an alloy it also counts how the atoms share the space.", "Our own script averages the atoms' charges, and gives any maximum of the density on a bond between two like atoms of a non-metal or metalloid to those atoms.", "The remaining notes are on the crystal's structure and ground state.", "Dy is calculated as trivalent, with its 4f electrons held in the core, so their moment and levels are left out. Its PAW file is pslibrary's, regenerated with an added f projector that was set by agreement with VASP.", "In our tests on oxides, the gap in r²SCAN with a U missed measured ones by 0.5 eV on average, and was about as often too wide as too narrow.", "r²SCAN+U can choose the wrong magnetic order, or give one to a crystal that really has none."], "caution": "The crystal's structure or ground state is in some doubt; see the notes after the results.", "values": {"mean_charges_e": {"Rb": 0.9, "Dy": 2.33, "Fe": 1.97, "P": 3.88, "O": -1.51}, "charges_of_unlike_sites_e": {"Fe1": 1.94, "Fe2": 1.98, "Fe3": 2.01, "O1": -1.56, "O2": -1.53, "O3": -1.54, "O4": -1.51, "O5": -1.57, "O6": -1.57, "O7": -1.54, "O8": -1.53, "O9": -1.5, "O10": -1.5, "O11": -1.54, "O12": -1.51, "O13": -1.5, "O14": -1.53, "O15": -1.53, "O16": -1.23, "O17": -1.52}, "mean_basin_volumes_Å3": {"Rb": 26.9, "Dy": 13.6, "Fe": 8.3, "P": 2.8, "O": 16.0}}, "structure": {"cell": {"a": 9.269, "b": 9.917, "c": 10.02, "alpha": 91.77, "beta": 94.52, "gamma": 115.92}, "sites": [["Rb", "1a", 0, 0, 0], ["Rb", "2i", 0.1288, 0.9765, 0.3771], ["Rb", "2i", 0.1817, 0.44, 0.9041], ["Rb", "2i", 0.4234, 0.7894, 0.6566], ["Dy", "1g", 0, 0.5, 0.5], ["Fe", "2i", 0.3368, 0.0939, 0.7522], ["Fe", "2i", 0.344, 0.8923, 0.031], ["Fe", "2i", 0.3439, 0.4218, 0.278], ["P", "2i", 0.0595, 0.758, 0.7739], ["P", "2i", 0.2896, 0.3357, 0.5743], ["P", "2i", 0.3001, 0.7286, 0.3033], ["P", "2i", 0.4065, 0.2291, 0.0376], ["O", "2i", 0.0772, 0.6261, 0.706], ["O", "2i", 0.1154, 0.2638, 0.233], ["O", "2i", 0.1253, 0.7836, 0.9237], ["O", "2i", 0.1542, 0.9016, 0.699], ["O", "2i", 0.1612, 0.3931, 0.5521], ["O", "2i", 0.2005, 0.7032, 0.423], ["O", "2i", 0.2143, 0.1766, 0.6256], ["O", "2i", 0.2369, 0.8006, 0.1947], ["O", "2i", 0.2849, 0.578, 0.243], ["O", "2i", 0.313, 0.2138, 0.8978], ["O", "2i", 0.3193, 0.0829, 0.1078], ["O", "2i", 0.3536, 0.321, 0.4385], ["O", "2i", 0.3999, 0.3618, 0.1151], ["O", "2i", 0.415, 0.7329, 0.97], ["O", "2i", 0.4243, 0.4434, 0.6773], ["O", "2i", 0.4337, 0.0082, 0.8759], ["O", "2i", 0.4789, 0.8344, 0.3547]], "relaxed_in": "r²SCAN+U (U = 2.5 eV on Fe)", "starting_structure": "a calculated one from the Materials Project"}, "ground_state": {"method": "r²SCAN+U", "program": "our DFT code", "energy_above_hull_meV_per_atom": 0, "magnetic_order_without_4f_moments": "ferrimagnetic", "kind_of_order_is_decided_in_this_method": false}, "notes_on_the_results": {"notes": ["The remaining notes are on the crystal's structure and ground state.", "The magnetic order is undecided, since the lowest states are too close to rank with confidence."]}, "run_times": {"this_property": ["Our DFT code, r²SCAN+U single point with Bader charges (56 atoms, 48 k-points, spin-polarised): 3.7 min on 16 vCPUs (AMD EPYC)."]}}